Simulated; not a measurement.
{"formula": "CoGe4", "space_group": "P3_121", "property": "Bader charges", "method": {"name": "r²SCAN, with Bader's analysis of the density", "program": "our DFT code", "known_error": "In our tests on over 100 crystals, our DFT code's and VASP's mean charges of an element differed by 0.01 e in the median, and by about 0.3 e at most, in perchlorates, where our DFT code's match a calculation with all the electrons."}, "notes": ["Sites are numbered by element in the order of the structure's list, and are given only where an element's atoms differ by 0.05 e or more.", "A Bader charge is not an oxidation state: in a salt it's usually smaller, and in an alloy it also counts how the atoms share the space.", "Our own script averages the atoms' charges, and gives any maximum of the density on a bond between two like atoms of a non-metal or metalloid to those atoms.", "Electrons between the atoms, as in an electride, count as an atom's unless the density has a maximum there.", "The remaining notes are on the crystal's structure and ground state.", "r²SCAN puts the magnetic metals Cr, Fe and Co too low in energy beside many of their compounds, so one that has been made can seem unstable, most of all where that element is among its competing phases."], "structure": {"cell": {"a": 6.052, "c": 7.639}, "sites": [["Co", "3a", 0.318, 0, "1/3"], ["Ge", "3b", 0.061, 0, "5/6"], ["Ge", "3b", 0.615, 0, "5/6"], ["Ge", "6c", 0.2336, 0.4922, 0.9374]], "relaxed_in": "r²SCAN", "starting_structure": "a guess, made by putting other elements into a known structure and scaling its cell"}, "values": {"mean_charges_e": {"Co": -0.26, "Ge": 0.06}, "charges_of_unlike_sites_e": {"Ge1": -0.01, "Ge2": 0.03, "Ge3": 0.12}, "mean_basin_volumes_Å3": {"Co": 12.3, "Ge": 17.1}}, "ground_state": {"method": "r²SCAN", "program": "our DFT code", "energy_above_hull_meV_per_atom": 141, "magnetic_order": "none"}, "run_times": {"this_property": ["Our DFT code, r²SCAN single point with Bader charges (15 atoms, 448 k-points): 25 s on 16 vCPUs (AMD EPYC)."]}}